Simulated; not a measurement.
{"formula": "Tl3Pu2TiS6", "space_group": "C2/m", "property": "band gap", "method": {"name": "HSE06, without phonons or spin–orbit coupling", "program": "dft", "known_error": "We have no test on such magnets, and in our tests on four magnetic dioxides of actinides HSE06 missed the measured gap by 0.3 eV on average."}, "notes": ["The least direct gap is taken within one spin.", "HSE06's band edges were sought on its k-mesh, at points where the ground state's bands lie at or near their edges, and where its own levels pointed to a narrower gap. So a place that symmetry doesn't fix is usually taken from those bands, and is only rough.", "HSE06 can hold up moments and open a false gap in a compound that is really a metal, as many with one d electron or a mixed valence are.", "Spin–orbit coupling, which is left out, splits a partly filled f shell, and may change this gap markedly.", "Coordinates of k are in the reciprocal axes of the conventional cell.", "The remaining notes are on the crystal's structure and ground state.", "A partly filled 5f shell has several states in r²SCAN, and a calculation can end in one that is up to 0.1 eV per atom above the lowest, with another gap and another ranking of the magnetic orders.", "r²SCAN puts the filled 5f levels of plutonium too high and the empty ones too low, so the real gap may be much wider than r²SCAN's.", "r²SCAN can choose the wrong magnetic order, or give one to a crystal that really has none."], "caution": "The crystal's structure or ground state is in some doubt; see the notes after the results.", "structure": {"cell": {"a": 6.966, "b": 11.784, "c": 7.745, "beta": 106.36}, "sites": [["Tl", "2a", 0, 0, 0], ["Tl", "4g", 0, 0.33, 0], ["Pu", "4h", 0, 0.1679, 0.5], ["Ti", "2d", 0, 0.5, 0.5], ["S", "4i", 0.2621, 0, 0.6972], ["S", "8j", 0.2185, 0.3457, 0.6926]], "relaxed_in": "r²SCAN", "starting_structure": "a calculated one from the Alexandria database"}, "values": {"band_gap_eV": 1.76, "gap_type": "indirect", "valence_top_at": "near k = (0, 0.67, 0)", "conduction_bottom_at": "zone-boundary point k = (0, 1, 0)", "least_direct_gap_eV": 1.8, "least_direct_gap_at": "near k = (0, 0.67, 0)", "band_gap_with_spin_orbit_eV": null}, "ground_state": {"method": "r²SCAN", "program": "dft", "energy_above_hull_meV_per_atom": 40, "band_gap_eV": 0.32, "band_gap_with_spin_orbit_eV": 0.26, "magnetic_order": "ferromagnetic", "kind_of_order_is_decided_in_this_method": false}, "notes_on_the_results": {"notes": ["At their nearest, the two edges' k-points lie 0.18 Å⁻¹ apart.", "Both edges belong to the majority spin.", "HSE06 with spin–orbit coupling isn't set up here for magnets. The change that the coupling makes in r²SCAN would leave a gap of 1.70 eV, but what it does to this partly filled shell there needn't hold in HSE06.", "The remaining notes are on the crystal's structure and ground state.", "The ground state's moments on plutonium are the spins alone, without the orbital moments that spin–orbit coupling brings. The real moments on plutonium, and their order, may be quite different, or they may vanish.", "The magnetic order is undecided, since the lowest states are too close to rank with confidence."]}, "run_times": {"this_property": ["HSE06 single point with band energies, 2 runs (12 atoms, 3×3×3 k-mesh, bands at 7 k-points, spin-polarised): 6.6 to 7.8 min each on 16 vCPUs (Intel Xeon).", "PBEsol+U single point, 2 runs (12 atoms, 12 k-points, spin-polarised): 18 to 43 s each on 4 vCPUs (Intel Xeon).", "PBEsol+U search for the lowest filling of the orbitals (12 atoms, 12 k-points, spin-polarised, light settings): 77 s on 4 vCPUs (Intel Xeon).", "Together these used 4.0 vCPU-hours."]}}